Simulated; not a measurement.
{"formula": "NdCoAsO", "space_group": "P4/nmm", "property": "Bader charges", "method": {"name": "r²SCAN, with Bader's analysis of the density", "program": "our DFT code", "known_error": "In our tests on ten compounds of lanthanides with 4f in the core, our DFT code's charge on the lanthanide was 0.03 to 0.08 e higher than VASP's, and no other element's differed by more."}, "notes": ["A Bader charge is not an oxidation state: in a salt it's usually smaller, and in an alloy it also counts how the atoms share the space.", "Our own script averages the atoms' charges, and gives any maximum of the density on a bond between two like atoms of a non-metal or metalloid to those atoms.", "Electrons between the atoms, as in an electride, count as an atom's unless the density has a maximum there.", "The remaining notes are on the crystal's structure and ground state.", "Nd is calculated as trivalent, with its 4f electrons held in the core, so their moment and levels are left out. Its PAW file is pslibrary's, regenerated with an added f projector that was set by agreement with VASP.", "r²SCAN can give a metal moments that are too large, or that the real one lacks, and can choose the wrong order."], "caution": "The crystal's structure or ground state is in some doubt; see the notes after the results.", "values": {"mean_charges_e": {"Nd": 2.05, "Co": 0.06, "As": -0.73, "O": -1.38}, "mean_basin_volumes_Å3": {"Nd": 17.4, "Co": 13.2, "As": 22.6, "O": 13.1}}, "structure": {"origin_choice": 2, "cell": {"a": 4.004, "c": 8.262}, "sites": [["Nd", "2c", 0.25, 0.25, 0.3554], ["Co", "2a", 0.75, 0.25, 0], ["As", "2c", 0.25, 0.25, 0.8601], ["O", "2b", 0.75, 0.25, 0.5]], "relaxed_in": "r²SCAN", "starting_structure": "a calculated one from the Materials Project"}, "ground_state": {"method": "r²SCAN", "program": "our DFT code", "energy_above_hull_meV_per_atom": 0, "magnetic_order_without_4f_moments": "ferromagnetic", "kind_of_order_is_decided_in_this_method": false}, "notes_on_the_results": {"notes": ["The remaining notes are on the crystal's structure and ground state.", "The magnetic order is undecided, since the lowest states are too close to rank with confidence."]}, "run_times": {"this_property": ["Our DFT code, r²SCAN single point with Bader charges (8 atoms, 800 k-points, spin-polarised): 56 s on 4 vCPUs (AMD EPYC)."]}}